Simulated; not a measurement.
{"fragment": "CH3CH2I", "formula": "C2H5I", "covered_by": "F*, 12 in the cell, or 10.7 a nm²", "face": "Mo(110)", "about": "Part of a network of reactions for the thermal atomic layer deposition of Mo on itself. The slab was cut from the crystal at rev-vdW-DF2's lattice (a = 3.149 Å), and is 6.7 Å thick, with its lowest 50% of atoms held. In rev-vdW-DF2's tests of this slab with Cl, CO and an adatom, a finer k-mesh than the energies' moved an energy of adsorption by up to 0.03 eV (1.5%), a wider cell (where the site was the same) by 0.02 eV (0.8%), and more held layers by 0.02 eV (0.9%), where the percentages are of those energies' mean size. ", "method": "Plane-wave PAW DFT in our DFT code. rev-vdW-DF2 made the structures and vibrations, from starts that learned potentials proposed, and r²SCAN+rVV10, optB88-vdW and RPBE are single points on those structures. optB88-vdW is close kin to rev-vdW-DF2, so their agreement shows little. RPBE has no dispersion, so it binds large fragments too weakly, to the slab and to each other. A star marks what is adsorbed. Energies are electronic, with no zero-point energy unless they say so. PET-MAD ran with D3 dispersion. The slab is Mo64, with its lowest 32 atoms held, in a cell of 1.12 nm² by 25 Å, with a dipole correction. Its k-mesh is 2×2 shifted for structures and 3×3 for energies, which are extrapolated from a Gaussian smearing of 0.2 eV. Each energy had a search for lower electronic states. rev-vdW-DF2's also tested for a magnet, and the other methods have spin only where it found one. In a bond or a structure the slab's atoms are marked (s) and the layer's (l), and z is from the slab's highest atom under the layer alone. Atoms count as bonded within 1.22 times the sum of their covalent radii plus 0.1 Å, and hollows of different stacking aren't told apart. Wavenumbers are with the slab held still, so by the reduced mass the stretch of a bond to one of its atoms is too low, by up to about half where that atom is much the lighter. The layer is held still too, so the stretch of a heavy atom's bond to one of its light atoms can be several times too low. The layer's copies are spectators, and whatever the equation names is added to them. Every structure has that same count, which stay whole on the slab but are arranged anew, and its energy is taken against the layer alone, as its own search arranged it, which needn't be the lowest way. What is added can squeeze the spectators into the rest of a small cell, which can cost more than on a wide face at this coverage. Only a metal atom that is added, bare or in a complex, may bond to spectators, and not if one of its ligands is their like. Any other bond to one counts as another species, and so as another step. Whether such a layer would form, or last at a process's temperature, isn't tested here.", "the_layer_alone_in_rev-vdW-DF2": {"copies_by_their_bonds": {"F to 3 Mo": 8, "F to 2 Mo": 4}}, "known_errors": ["Against 9 binding energies of H, O and small molecules on Ru, Rh and Ir, derived from measurements, the mean absolute error was 0.33 eV (29% of the mean size) in rev-vdW-DF2, 0.49 (43%) in r²SCAN+rVV10, 0.33 (29%) in optB88-vdW and 0.29 (25%) in RPBE. In rev-vdW-DF2, all of them were too strong. RPBE's error is mostly that of NH₃ and two alkanes, which it binds too weakly or not at all. In rev-vdW-DF2, 7 differences between them of over 0.2 eV (0.61 on average) were 25% off, and 100% had the right sign. So rev-vdW-DF2 missed our pass mark (0.2 eV and 25%, with differences under 50% off and 85% right in sign). Trends between faces are barely tested. No measured case had a halogen, a precursor or a large ligand, or was on Mo or a compound.", "That check is of clean faces. Among spectators only two values were checked, water's binding among O on Ru and CO's barrier to burning among O on Rh (with 0.44 of a layer, against the measured 0.5), and the mean absolute error was 0.18 eV (20% of the mean size) in rev-vdW-DF2, 0.33 (37%) in r²SCAN+rVV10, 0.18 (21%) in optB88-vdW and 0.27 (30%) in RPBE. These are too few for a pass.", "A lower arrangement may exist. A fragment that is no step's reactant has seldom had such a start.", "Of 161 random states and tops on covered faces, a search twice as long from another seed found one lower by over 0.1 eV for 29 (18%), by 1.12 eV at most, and only a higher one for 25. It found one for 1 of the 2 that had none.", "In 14 random cases with no spin in the narrower cells, VASP's r²SCAN+rVV10 gave the saddles' heights over their two ends within 0.008 eV of this program's on average (1.0% of their mean size), and 0.04 eV at worst."], "search": "The learned potential PET-MAD relaxed 72 starts, and then 32 changes to the lowest. Another learned potential relaxed the lowest again. DFT relaxed 5 of the proposed structures.", "reaction": "CH3CH2I(g) → CH3CH2I*", "its_energy_eV": {"covered": {"rev-vdW-DF2": -1.0, "r²SCAN+rVV10": -1.12, "optB88-vdW": -1.07, "RPBE": -0.06, "range": "1.06 eV, 130% of their mean size (0.12 eV without RPBE)", "signs": "agree"}, "clean": {"rev-vdW-DF2": -1.41, "r²SCAN+rVV10": -1.55, "optB88-vdW": -1.41, "RPBE": -0.56}}, "rise_from_the_clean_face_eV": {"rev-vdW-DF2": 0.4, "r²SCAN+rVV10": 0.43, "optB88-vdW": 0.34, "RPBE": 0.5, "range": "0.16 eV, 38% of their mean size (0.09 eV without RPBE)", "signs": "agree"}, "in_rev-vdW-DF2": {"bonded": "I to 3 Mo", "bonded_on_the_clean_face": "I to 2 Mo", "bonds_to_the_slab_Å": {"I8–Mo(s)": [2.9, 2.97, 3.27]}, "own_bonds_Å": {"C1–H2": 1.1, "C1–H3": 1.1, "C1–H4": 1.1, "C1–C5": 1.5, "C5–H6": 1.09, "C5–H7": 1.1, "C5–I8": 2.28}, "bader_charge_e": 0.17, "bader_charges_e": {"C1": 0.04, "H2": 0.02, "H3": 0.02, "H4": 0.06, "C5": -0.11, "H6": 0.08, "H7": 0.04, "I8": 0.03}, "work_function_eV": {"the_layer_alone": 5.59, "with_it": 4.49}, "wavenumbers_cm-1": "33 50 64 78 92 141 216 243 371 710 919 927 1031 1138 1205 1361 1413 1425 1441 2926 2997 3005 3058 3093", "to_the_nearest_spectators_Å": ["H4–F(l) 3.02", "I8–F(l) 3.25", "I8–F(l) 3.36"], "structure_Å": "C1 0.00 0.00 4.39; H2 0.91 -0.58 4.58; H3 -0.64 -0.08 5.28; H4 -0.54 -0.45 3.55; C5 0.28 1.46 4.15; H6 -0.57 2.04 3.79; H7 0.80 1.96 4.97; I8 1.81 1.81 2.50; Mo(s) 3.65 2.64 -0.08; Mo(s) 1.02 2.56 -0.19; Mo(s) 1.98 0.03 0.12; F(l) -2.63 -1.11 1.48; F(l) -1.30 1.38 1.65; F(l) 4.99 1.83 1.40"}, "run_times": ["a search for a fragment's layers with the learned potential PET-MAD (90 atoms): 5,253 s on 16 vCPUs (AMD EPYC).", "anneals by molecular dynamics, and relaxations with a learned potential, and not DFT (76 atoms): 202 s on one shared H100.", "relaxations with a learned potential, and not DFT, 2 runs (76 to 84 atoms): 1 to 2 s each on one shared H100.", "rev-vdW-DF2 relaxation of a slab in our DFT code, 10 runs (76 to 84 atoms): 44 to 713 s each on 16 vCPUs (AMD EPYC, Intel Xeon).", "rev-vdW-DF2 single point on a slab in our DFT code, with a search for lower electronic states, 5 runs (76 to 84 atoms): 30 to 762 s each on 16 vCPUs (AMD EPYC, Intel Xeon).", "a search for a fragment's poses with the learned potential PET-MAD (72 atoms): 280 s on 16 vCPUs (AMD EPYC).", "a search for a fragment's poses among spectators with the learned potential PET-MAD (84 atoms): 322 s on 16 vCPUs (AMD EPYC).", "r²SCAN+rVV10 single point on a slab in our DFT code, with a search for lower electronic states, 2 runs (76 to 84 atoms): 131 to 172 s each on 16 vCPUs (AMD EPYC).", "optB88-vdW single point on a slab in our DFT code, with a search for lower electronic states, 2 runs (76 to 84 atoms): 52 to 133 s each on 16 vCPUs (AMD EPYC, Intel Xeon).", "RPBE single point on a slab in our DFT code, with a search for lower electronic states, 2 runs (76 to 84 atoms): 64 to 79 s each on 16 vCPUs (AMD EPYC, Intel Xeon).", "rev-vdW-DF2 force constants of an adsorbate by finite differences in our DFT code, 2 runs (84 atoms): 411 to 562 s each on 16 vCPUs (AMD EPYC, Intel Xeon)."]}